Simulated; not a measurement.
{"step": "CH3* → CH2* + H*", "covered_by": "CH3*, 12 in the cell, or 7.9 a nm²", "face": "TaSi₂(10-12)", "about": "Part of a network of reactions for the thermal atomic layer deposition of TaSi2 on itself. The slab was cut from the crystal at rev-vdW-DF2's lattice (a = 4.800, c = 6.586 Å), and is 7.6 Å thick, with its lowest 52% of atoms held and Si outermost. In rev-vdW-DF2 it had the lowest surface energy of 24 endings of 6 low-index faces that aren't polar, each in its smallest cell, at chemical potentials midway between those of the film's equilibria with its two neighbouring solids. In rev-vdW-DF2's tests of this slab with Cl, CO and an adatom, a finer k-mesh than the energies' moved an energy of adsorption by up to 0.009 eV (0.6%), a wider cell (where the site was the same) by 0.01 eV (0.7%), and more held layers by 0.06 eV (3.8%), where the percentages are of those energies' mean size.", "method": "Plane-wave PAW DFT in our DFT code. rev-vdW-DF2 made the structures and vibrations, from starts that learned potentials proposed, and r²SCAN+rVV10, optB88-vdW and RPBE are single points on those structures. optB88-vdW is close kin to rev-vdW-DF2, so their agreement shows little. RPBE has no dispersion, so it binds large fragments too weakly, to the slab and to each other. A star marks what is adsorbed. Energies are electronic, with no zero-point energy unless they say so. PET-MAD ran with D3 dispersion. The slab is Ta27Si60, with its lowest 45 atoms held, in a cell of 1.53 nm² by 25 Å, with a dipole correction. Its k-mesh is 2×2 shifted for structures and 3×3 shifted for energies, which are extrapolated from a Gaussian smearing of 0.2 eV. Each energy had a search for lower electronic states. rev-vdW-DF2's also tested for a magnet, and the other methods have spin only where it found one. In a bond or a structure the slab's atoms are marked (s) and the layer's (l), and z is from the slab's highest atom under the layer alone. Atoms count as bonded within 1.22 times the sum of their covalent radii plus 0.1 Å, and hollows of different stacking aren't told apart. Wavenumbers are with the slab held still, so by the reduced mass the stretch of a bond to one of its atoms is too low, by up to about half where that atom is much the lighter. The layer is held still too, so the stretch of a heavy atom's bond to one of its light atoms can be several times too low. The layer's copies are spectators, and whatever the equation names is added to them. Every structure has that same count, which stay whole on the slab but are arranged anew, and its energy is taken against the layer alone, as its own search arranged it, which needn't be the lowest way. What is added can squeeze the spectators into the rest of a small cell, which can cost more than on a wide face at this coverage. Only a metal atom that is added, bare or in a complex, may bond to spectators, and not if one of its ligands is their like. Any other bond to one counts as another species, and so as another step. Whether such a layer would form, or last at a process's temperature, isn't tested here. Each reactant and product is at its lowest found, in a cell of its own with the whole layer.", "the_layer_alone_in_rev-vdW-DF2": {"copies_by_their_bonds": {"C to 1 Si": 7, "C to 1 Si and 1 Ta; H to 1 Ta": 3, "C to 1 Ta": 2}, "it_rebuilds_the_face": "It moves atoms of the slab by up to about 1.1 Å."}, "search": "The learned potential PET-MAD began 18 scans and 40 guesses with the bonds half made, tried tops in 64 further arrangements of the spectators, and refined the lowest. DFT tried 3 of its lowest paths, and a lower one may exist. Moves between sites, of the spectators too, are taken to be faster than the step.", "known_errors": ["Against 15 barriers of small molecules on Ru, Rh, Ir and NiAl, derived from measurements (three are those of functionals that match molecular beams, one of them RPBE), the mean absolute error was 0.41 eV (46% of the mean size) in rev-vdW-DF2, 0.50 (55%) in r²SCAN+rVV10, 0.35 (39%) in optB88-vdW and 0.16 (18%) in RPBE. On average rev-vdW-DF2 put the 7 from the gas 0.56 eV (77%) too low, the 5 splittings on the surface 0.29 eV (31%) too low and the 3 recombinations 0.28 eV (22%) too high. In rev-vdW-DF2, 29 differences between them of over 0.2 eV (0.87 on average) were 58% off, and 86% had the right sign. So rev-vdW-DF2 missed our pass mark (0.2 eV and 25%, with differences under 50% off and 85% right in sign). RPBE met it. Trends between faces are barely tested. No measured case had a halogen, a precursor or a large ligand, or was on Mo or a silicide.", "That check is of clean faces. Among spectators only two values were checked, water's binding among O on Ru and CO's barrier to burning among O on Rh (with 0.44 of a layer, against the measured 0.5), and the mean absolute error was 0.18 eV (20% of the mean size) in rev-vdW-DF2, 0.33 (37%) in r²SCAN+rVV10, 0.18 (21%) in optB88-vdW and 0.27 (30%) in RPBE. These are too few for a pass.", "A lower arrangement may exist. A fragment that is no step's reactant has seldom had such a start.", "Of 161 random states and tops on covered faces, a search twice as long from another seed found one lower by over 0.1 eV for 29 (18%), by 1.12 eV at most, and only a higher one for 25. It found one for 1 of the 2 that had none.", "In 14 random cases with no spin in the narrower cells, VASP's r²SCAN+rVV10 gave the saddles' heights over their two ends within 0.008 eV of this program's on average (1.0% of their mean size), and 0.04 eV at worst."], "outcome": "The top is a saddle that was converged on DFT's forces, with a negative curvature along its mode. DFT relaxations from its two sides gave the structures before and after it. Those could stop at 0.05 eV/Å, so either may be a shelf and no true minimum.", "top_above_the_reactants_eV": {"covered": {"rev-vdW-DF2": 0.56, "r²SCAN+rVV10": 0.64, "optB88-vdW": 0.59, "RPBE": 0.63, "range": "0.08 eV, 13% of their mean size (0.08 eV without RPBE)"}, "clean": {"rev-vdW-DF2": 0.75, "r²SCAN+rVV10": 0.86, "optB88-vdW": 0.77, "RPBE": 0.81}}, "top_above_the_products_eV": {"covered": {"rev-vdW-DF2": 1.46, "r²SCAN+rVV10": 1.69, "optB88-vdW": 1.39, "RPBE": 1.33, "range": "0.36 eV, 25% of their mean size (0.30 eV without RPBE)"}, "clean": {"rev-vdW-DF2": 0.6, "r²SCAN+rVV10": 0.68, "optB88-vdW": 0.63, "RPBE": 0.45}}, "reaction_energy_eV": {"covered": {"rev-vdW-DF2": -0.9, "r²SCAN+rVV10": -1.04, "optB88-vdW": -0.8, "RPBE": -0.7, "range": "0.34 eV, 40% of their mean size (0.24 eV without RPBE)", "signs": "agree"}, "clean": {"rev-vdW-DF2": 0.15, "r²SCAN+rVV10": 0.18, "optB88-vdW": 0.14, "RPBE": 0.36}}, "rise_of_the_top_from_the_clean_face_eV": {"r²SCAN+rVV10": 0.78, "optB88-vdW": 0.6, "RPBE": 0.92, "signs": "agree"}, "rates": {"about": "By transition-state theory, at kT/h over the highest in free energy of the top and the two sides, with no tunnelling, diffusion or count of equivalent paths. Where two fragments meet, a constant is per site, and is to be multiplied by both coverages. The adsorbate's atoms vibrate harmonically on a rigid slab, with imaginary modes and those under 50 cm⁻¹ raised to that, which understates the entropy of what is loosely bound. They leave out the layer's own vibrations and the entropy of its arrangements.", "°C": [200, 300, 400], "forward": {"rev-vdW-DF2_zero_point_change_to_the_top_eV": -0.13, "rev-vdW-DF2_prefactor_over_the_top_at_300_°C_per_s": "2.0e+12", "log10_rate_constant_per_s": {"rev-vdW-DF2": [7.6, 8.5, 9.1], "r²SCAN+rVV10": [6.8, 7.7, 8.4], "optB88-vdW": [7.3, 8.2, 8.9], "RPBE": [6.9, 7.8, 8.5], "range": [0.8, 0.8, 0.7], "range_without_RPBE": [0.8, 0.8, 0.7]}}, "backward": {"rev-vdW-DF2_zero_point_change_to_the_top_eV": -0.01, "rev-vdW-DF2_prefactor_over_the_top_at_300_°C_per_s": "1.4e+13", "log10_rate_constant_per_s": {"rev-vdW-DF2": [-2.3, 0.4, 2.4], "r²SCAN+rVV10": [-4.7, -1.6, 0.7], "optB88-vdW": [-1.6, 1.0, 2.9], "RPBE": [-1.0, 1.5, 3.3], "range": [3.7, 3.1, 2.6], "range_without_RPBE": [3.1, 2.6, 2.2]}}}, "in_rev-vdW-DF2": {"apart": {"CH3*": "C to 1 Si", "CH2*": "C to 2 Si and 1 Ta; H to 1 Ta", "H*": "H to 1 Si and 1 Ta"}, "along_the_path": {"before": {"eV_against_the_top_on_the_structures_mesh": -0.55, "parting_C1–H3_Å": 1.14, "bonded": "C to 1 Si and 1 Ta; H to 1 Ta"}, "top": {"eV_against_the_top_on_the_structures_mesh": 0.0, "parting_C1–H3_Å": 1.64, "bonded": "C to 1 Si and 1 Ta; H to 1 Ta"}, "after": {"eV_against_the_top_on_the_structures_mesh": -0.38, "parting_C1–H3_Å": 2.48, "bonded": "C to 1 Si and 1 Ta; H to 1 Si and 1 Ta"}}, "at_the_top": {"bonds_to_the_slab_Å": {"C1–Si(s)": [1.89], "C1–Ta(s)": [2.44], "H3–Ta(s)": [1.82]}, "own_bonds_Å": {"C1–H2": 1.1, "C1–H4": 1.1}, "bader_charge_e": -1.11, "bader_charges_e": {"C1": -0.93, "H2": 0.02, "H3": -0.22, "H4": 0.01}, "work_function_eV": {"the_layer_alone": 3.86, "with_it": 3.8}, "wavenumbers_cm-1": "968i 248 367 516 553 660 935 951 1320 1773 2963 3033", "to_the_nearest_spectators_Å": ["H4–H(l) 2.23", "H2–H(l) 2.32", "H3–H(l) 2.57"], "structure_Å": "C1 0.00 0.00 0.55; H2 -1.02 0.33 0.79; H3 -0.59 -1.50 0.23; H4 0.52 -0.31 1.46; Ta(s) 0.06 -1.37 -1.47; Si(s) 0.94 1.31 -0.44; H(l) 1.69 -2.07 2.17; H(l) -3.12 0.22 1.77; H(l) -0.46 -3.73 1.50"}}, "doubts": ["Some of these results are doubtful; see the notes after them."], "notes_on_the_results": {"doubts": ["CH3*, with the layer, moves an atom of the slab by about 1.76 Å, so it doesn't simply lie on the face as that was cut.", "CH2*, with the layer, moves an atom of the slab by about 1.76 Å, so it doesn't simply lie on the face as that was cut.", "In rev-vdW-DF2 3 of 5 starts of CH2* didn't stay as they were. The lowest of those moved an atom of the surface by 1.9 Å, 0.11 eV below the given state, which may be short-lived.", "CH2* on the clean face moves an atom of the slab by 0.92 Å, so it doesn't simply lie on the face as that was cut.", "H*, with the layer, moves an atom of the slab by about 1.3 Å, so it doesn't simply lie on the face as that was cut.", "The top, with the layer, moves an atom of the slab by about 1.74 Å, so it doesn't simply lie on the face as that was cut."]}, "run_times": ["a search for a fragment's layers with the learned potential PET-MAD (167 atoms): 6,184 s on 16 vCPUs (AMD EPYC).", "anneals by molecular dynamics, and relaxations with a learned potential, and not DFT (135 atoms): 141 s on one shared H100.", "relaxations with a learned potential, and not DFT (135 atoms): 2 s on one shared H100.", "rev-vdW-DF2 relaxation of a slab in our DFT code, 5 runs (135 atoms): 178 to 352 s each on 16 vCPUs (AMD EPYC, Intel Xeon).", "rev-vdW-DF2 single point on a slab in our DFT code, with a search for lower electronic states, 3 runs (135 to 139 atoms): 43 to 497 s each on 16 vCPUs (AMD EPYC).", "a search for a fragment's poses with the learned potential PET-MAD (91 atoms): 141 s on 16 vCPUs (Intel Xeon).", "a search for a step's saddles with the learned potential PET-MAD, 2 runs (91 to 139 atoms): 806 to 1,940 s each on 16 vCPUs (AMD EPYC, Intel Xeon).", "a search for a fragment's poses among spectators with the learned potential PET-MAD (139 atoms): 798 s on 16 vCPUs (AMD EPYC).", "rev-vdW-DF2 search for a saddle and its ends in our DFT code, with the learned potential PET-MAD choosing the steps (139 atoms): 1,693 s on 16 vCPUs (Intel Xeon).", "r²SCAN+rVV10 single point on a slab in our DFT code, with a search for lower electronic states, 2 runs (135 to 139 atoms): 309 to 364 s each on 16 vCPUs (AMD EPYC, Intel Xeon).", "optB88-vdW single point on a slab in our DFT code, with a search for lower electronic states, 2 runs (135 to 139 atoms): 77 to 128 s each on 16 vCPUs (AMD EPYC).", "RPBE single point on a slab in our DFT code, with a search for lower electronic states, 2 runs (135 to 139 atoms): 123 to 195 s each on 16 vCPUs (AMD EPYC, Intel Xeon).", "rev-vdW-DF2 force constants of an adsorbate by finite differences in our DFT code (139 atoms): 449 s on 16 vCPUs (AMD EPYC)."]}